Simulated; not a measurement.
{"formula": "GaAl2N3", "space_group": "Cc", "property": "point defect", "of": {"defect": "C on N's site", "site": ["N", "4a", 0.3692, 0.4123, 0.118]}, "method": {"name": "HSE06 supercell at one k-point, with the atoms held where r²SCAN left them after a search in PBEsol, and corrected for its size, with a higher spin's energy counted from its closed shell's by a second code", "program": "VASP 6.6.1, with our DFT code for the band gap and the permittivities, our DFT code for the energy of a higher spin against its closed shell, and pydefect 0.10.1 for the correction", "known_error": "Only two deep acceptors' levels were checked, which were 0.06 and 0.13 eV deeper than measured; it binds localised holes less deeply than our study in r²SCAN, by up to 2 eV in the widest gaps. None of those checks against measurement had a state whose energy was counted from its closed shell's by a second code, as one is here."}, "notes": ["VASP then ran HSE06 on six of the defect's structures and on the perfect cell, with the atoms held. Those are the states that were stable in r²SCAN or might become so, and the hybrid hasn't tested any other charge. The valence-band top is the perfect cell's highest level, moved by r²SCAN's step from its k-point to the true top, and the gap of 4.6 eV is HSE06's by our DFT code.", "The remaining notes are on the crystal's structure and ground state.", "The gap in r²SCAN is typically 20 to 30% too narrow, by our tests."], "caution": "Some of these results are doubtful; see the notes after them.", "structure": {"cell": {"a": 5.403, "b": 9.359, "c": 5.404, "beta": 109.48}, "sites": [["Ga", "4a", 0, 0.0844, 0], ["Al", "4a", 0, 0.2512, 0.4998], ["Al", "4a", 0.4993, 0.0831, 0.4998], ["N", "4a", 0.3692, 0.4123, 0.118], ["N", "4a", 0.3716, 0.245, 0.6281], ["N", "4a", 0.3837, 0.083, 0.1286]], "relaxed_in": "r²SCAN", "starting_structure": "a calculated one from the Alexandria database"}, "values": {"host_band_gap_eV": 4.57, "stable_charges": [3, 1, 0, -1], "transition_levels": [{"charges": "+3/+1", "above_valence_band_eV": 0.23, "below_conduction_band_eV": 4.33}, {"charges": "+1/0", "above_valence_band_eV": null, "below_conduction_band_eV": null}, {"charges": "0/-1", "above_valence_band_eV": 1.56, "below_conduction_band_eV": 3.01}]}, "ground_state": {"method": "r²SCAN", "program": "our DFT code", "energy_above_hull_meV_per_atom": 18, "magnetic_order": "none"}, "notes_on_the_results": {"notes": ["Charges from +3 to −1 were calculated, in a supercell of 96 atoms whose images lie 10.8 Å apart. There, at one mean-value k-point, away from Γ, VASP relaxed 18 defect structures with PBEsol, and then, with r²SCAN, the best at each charge that the defect held. A relaxation stops, often at its first step in the second functional, once it is predicted to gain under 4 meV more in the first or 8 meV in the second, and that gain is counted. One that runs out of steps may have up to 50 meV left. The size correction (after Kumagai and Oba) uses a static permittivity of 8.5 to 8.6 by axis. Of three sites it is on the one that is lowest at a charge of −1, by 0.25 and 0.26 eV in PBEsol. Its other charges were started only there, and on another site its levels may differ.", "As the Fermi level rises through the gap, the defect's charge goes from +3 to +1, then 0, then −1. (+3/+1) lies 0.23 eV above the valence-band top and 4.33 eV below the conduction-band bottom. It takes more than one electron at once, but a charge between may be stable, so a negative U isn't shown. (0/−1) lies 1.56 eV above the valence-band top and 3.01 eV below the conduction-band bottom.", "At a charge of −1, it has 2 Al at 1.90 Å and 2 Ga at 1.92 Å, where N had 2 Al at 1.88 Å and 2 Ga at 1.95 Å. At a charge of 0, with one unpaired electron and 53% of the atoms' spin on one C, it has 2 Ga at 1.94 Å and 2 Al at 1.99 Å, where N had 2 Al at 1.88 Å and 2 Ga at 1.95 Å. At a charge of +1, with two unpaired electrons and 45% of the atoms' spin on one C, it has 2 Al at 1.96 to 2.06 Å and 2 Ga at 2.03 Å, where N had 2 Al at 1.88 Å and 2 Ga at 1.95 Å. At a charge of +3, with two unpaired electrons and 42% of the atoms' spin on one C, it has 1 N at 1.40 Å, 1 Al at 2.00 Å and 1 Ga at 2.14 Å, where N had 2 Al at 1.88 Å and 2 Ga at 1.95 Å (of which 1 Ga is now 3.21 Å away and 1 Al is now 2.11 Å away), and lies 1.0 Å off the site, and one N atom has moved 0.8 Å towards the defect's site.", "Where a closed shell's last filled and first empty orbitals lay close in energy and were at least partly localised, our DFT code relaxed it in r²SCAN both without spin and as a triplet. For the charge of +3, where they lay 0.42 eV apart, the triplet was then relaxed in VASP too, and there it lies 0.46 eV lower than the closed shell, and so takes its place. Our DFT code then ran HSE06 on both spins, each held at its own structure in r²SCAN. The higher spin's energy is VASP's for the closed shell plus our DFT code's difference, and its atoms' spins are our DFT code's, by Hirshfeld's partition. In HSE06 the triplet at +3 is 0.46 eV lower than the closed shell, and takes its place. No state with opposed spins and no net moment was sought.", "With self-interaction taken out, the study in r²SCAN traps a hole 1.77 eV from the valence-band top, at a charge of 0. Methods can differ by half an eV or more on such a carrier, even on one structure.", "That near the valence-band top, and at so high a charge, (+3/+1) may not lie in the gap at all, given the error of the correction for the cell's size.", "Each charge's spin was chosen at a k-point that splits degenerate levels, and in PBEsol unless another came close there or a triplet was run as above, so a higher one may be the true one. Only the nearest neighbours are listed, so longer bonds may be left out.", "HSE06 often makes so wide a gap too narrow, by a few tenths of an eV or, in the widest, by over 2 eV, so levels may lie further from one edge or both than is given, and one just inside the true gap may be missed.", "With two or more holes, this defect may have a lower structure than the search found, since the atoms around it can then bond or move in more ways than were tried. So the values that this is likeliest to change aren't given, and the others are for the structures that were found.", "The remaining notes are on the crystal's structure and ground state.", "Another structure of this formula, one from the Materials Project in space group Cm, lies 12 meV per atom below the crystal."]}, "run_times": {"this_property": ["Our DFT code, r²SCAN single point (12 atoms, 80 k-points): 8 s on 4 vCPUs (AMD EPYC).", "Our DFT code, HSE06 single point with band energies (12 atoms, 36 k-points, bands at 1 k-point): 21 s on 16 vCPUs (AMD EPYC).", "Our DFT code, r²SCAN single point with band energies (12 atoms, 135 k-points, bands at 4 k-points): 12 s on 4 vCPUs (AMD EPYC).", "Our DFT code, r²SCAN DFPT Γ-point phonons, permittivity and Born charges with their ground state (12 atoms, 80 k-points, further k-points of its own for the field's response): 26 s on 16 vCPUs (AMD EPYC).", "pydefect, finite-size charge corrections, 33 runs: 2 to 4 s each on 4 vCPUs, summing to 85 s.", "Our DFT code, r²SCAN relaxation of a supercell's atoms, to compare its spins, 2 runs (96 atoms, 1 k-point): 29 s (2 steps) and 7.5 min (spin-polarised, 4 steps) on 4 vCPUs (Intel Xeon).", "Our DFT code, HSE06 single point of a supercell, to compare its spins, 2 runs (96 atoms, 1 k-point): 6.6 min and 9.4 min (spin-polarised) on 4 vCPUs (Intel Xeon).", "Its runs, timed or not, include those on the perfect crystal, and the semilocal search for the defect's structures."]}}